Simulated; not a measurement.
{"formula": "KDySe2", "space_group": "R-3m", "property": "relaxed structure and formation energy", "method": {"name": "r²SCAN+rVV10", "program": "our DFT code"}, "notes": ["A learned potential took the relaxation's first steps, and DFT finished it. No distortion of lower symmetry was looked for, except any that an order of spins or orbitals brings, so the crystal may be unstable against one.", "The hull is built from a list of measured and predicted phases of these elements, in the same method. Most of those were relaxed by a learned potential and then loosely by DFT, which in a few left the potential's cell as it was.", "The formation energy is relative to bcc K, hcp Dy (taken without spin, though weak 5d moments would lower that metal by about 20 meV per atom in r²SCAN with 4f frozen) and trigonal Se.", "Our list of phases has no other structure of this formula, so none was compared.", "Dy is calculated as trivalent, with its 4f electrons held in the core, so their moment and levels are left out. Its PAW file is pslibrary's, regenerated with an added f projector that was set by agreement with VASP.", "Holding 4f in the core leaves false steps in formation energy from one lanthanide to the next. The energy above the hull mostly cancels these steps. A frozen 4f shell overstates the lanthanides' contraction. In our r²SCAN tests against measured cells, insulators' volumes were typically 2% too large with Pr or Nd and 1 to 2% too small with Dy to Tm, against 0.5% too large with Y, La or Lu.", "The gap in r²SCAN+rVV10 is usually too narrow, but the 4f levels that are left out, above all Pr's and Tb's, can really lie inside a wide gap, and make the real one narrower still."], "values": {"formation_energy_eV_per_atom": -2.059, "energy_above_hull_meV_per_atom": 0, "band_gap_eV": 2.23, "gap_is_direct": false, "least_direct_gap_eV": 3.04, "density_g_per_cm3": 5.26, "volume_Å3_per_atom": 28.37, "magnetic_order_without_4f_moments": "none", "dimensions_of_bonding": 3, "is_polar": false, "nearest_neighbours_Å": {"Dy–Se": 2.87, "K–Se": 3.27}, "neighbours": {"K": "6 Se at 3.27 Å [KSe₆ octahedron, angles 79 to 101°]", "Dy": "6 Se at 2.87 Å [DySe₆ octahedron, angles 87 to 93°]", "Se": "3 Dy at 2.87 Å and 3 K at 3.27 Å"}, "lowest_mixture_of_other_formulas": [{"formula": "Dy2Se3", "space_group": "Pnma", "share_of_atoms": 0.625, "formation_energy_eV_per_atom": -2.2, "structure_is_from": "the Materials Project"}, {"formula": "K2Se", "space_group": "Fm-3m", "share_of_atoms": 0.375, "formation_energy_eV_per_atom": -1.292, "structure_is_from": "the Materials Project"}], "energy_above_that_mixture_meV_per_atom": -199}, "structure": {"cell": {"a": 4.166, "c": 22.655}, "sites": [["K", "3a", 0, 0, 0], ["Dy", "3b", 0, 0, 0.5], ["Se", "6c", 0, 0, 0.2359]], "relaxed_in": "r²SCAN+rVV10", "before_relaxation": {"source": "a calculated one, made by putting other elements into a structure from the Materials Project or the Crystallography Open Database and relaxing it with the learned potential PET-OMat", "space_group": "R-3m", "cell": {"a": 4.212, "c": 23.078}, "sites": [["K", "3a", 0, 0, 0], ["Dy", "3b", 0, 0, 0.5], ["Se", "6c", 0, 0, 0.2349]]}}, "notes_on_the_results": {"notes": ["Through its 6 Se, Dy shares edges with 6 Dy. That count leaves out K.", "The relaxed crystal is itself among the listed phases, one built by analogy with a form of KSmSe₂.", "No moments survive from a start with parallel spins.", "The band gap is indirect, from Γ to the zone-boundary point k = (0, 0.5, 1). The least direct gap lies at the zone-boundary point k = (0, 0.5, 1). Here k is in the reciprocal axes of the conventional cell."], "on_the_method": {"known_error": "On compounds with a large volume per atom in our tests, it missed measured formation enthalpies by 0.06 eV per atom and volumes by 1.7% on average. Its competing phases and elements may have used any of our builds. Put on one zero, their energies agreed within 0.13 meV per atom in nine of ten, but about one magnetic run in fifty ended in another state."}}, "run_times": {"relaxation_and_ground_state": ["The learned potential PET-OMat, first guess at the structure, which DFT may not use (4 atoms): 14 s on 4 vCPUs (AMD EPYC).", "Our DFT code, r²SCAN+rVV10 single point, 2 runs (4 atoms): 6 s (392 k-points) and 7 s (100 k-points, spin-polarised) on 4 vCPUs.", "Our DFT code, r²SCAN+rVV10 relaxation (4 atoms, 100 k-points, 5 steps): 5 s on 4 vCPUs (Intel Xeon 6975P-C).", "Our DFT code, r²SCAN+rVV10 single point with band energies, 2 runs (4 atoms, 100 k-points): 3 s (bands at 8 k-points) and 8 s (bands at 68 k-points) on 4 vCPUs.", "Together these used 2.9 vCPU-minutes."]}}